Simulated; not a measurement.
{"formula": "Zn3PBr2Cl", "space_group": "Pm", "property": "band gap", "method": {"name": "HSE06, without phonons or spin–orbit coupling, but for the values that name the coupling", "program": "dft", "known_error": "In our tests on 150 semiconductors to which it gave 1 to 4 eV, HSE06 missed the measured gap by 0.3 eV on average, and was up to about 1 eV too narrow in ionic ones."}, "structure": {"cell": {"a": 6.469, "b": 3.983, "c": 6.819, "beta": 91.1}, "sites": [["Zn", "1a", 0, 0, 0], ["Zn", "1a", 0.4886, 0, 0.737], ["Zn", "1b", 0.0393, 0.5, 0.5706], ["P", "1a", 0.1397, 0, 0.6987], ["Br", "1b", 0.1242, 0.5, 0.2018], ["Br", "1b", 0.639, 0.5, 0.5498], ["Cl", "1a", 0.6482, 0, 0.04]], "relaxed_in": "r²SCAN+rVV10", "starting_structure": "a calculated one, made by putting other elements into a structure from the Materials Project or the Crystallography Open Database and relaxing it with the learned potential PET-OMat"}, "values": {"band_gap_eV": 2.83, "gap_type": "direct", "valence_top_at": "Γ", "conduction_bottom_at": "Γ", "least_direct_gap_eV": 2.83, "band_gap_with_spin_orbit_eV": 2.83}, "ground_state": {"method": "r²SCAN+rVV10", "program": "dft", "energy_above_hull_meV_per_atom": 0, "band_gap_eV": 2.22, "magnetic_order": "none"}, "notes_on_the_results": {"notes": ["Spin–orbit coupling doesn't change the gap in r²SCAN on this structure, and so is taken not to change HSE06's."]}, "run_times": {"this_property": ["HSE06 single point with band energies (7 atoms, 54 k-points, bands at 3 k-points): 15 s on 16 vCPUs (AMD EPYC).", "r²SCAN single point, 2 runs (7 atoms): 7 s (48 k-points) and 19 s (216 k-points) on 4 vCPUs.", "r²SCAN single point with band energies, 2 runs (7 atoms, 48 k-points): 8 s (bands at 5 k-points) and 14 s (bands at 113 k-points) on 4 vCPUs.", "r²SCAN+SOC single point with band energies (7 atoms, 48 k-points, with a search for the band edges over many further k-points): 18 s on 16 vCPUs (AMD EPYC).", "Together these used 12 vCPU-minutes.", "Of these, the runs added for a study of the band edges with spin–orbit coupling (methods run: r²SCAN, r²SCAN+SOC) used 8.0 vCPU-minutes.", "A calculation may also rest on runs that weren't added for it."]}}